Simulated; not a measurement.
{"formula": "Cs2OsCl4F2", "space_group": "I4/mmm", "property": "Bader charges", "method": {"name": "r²SCAN+rVV10, with Bader's analysis of the density", "program": "our DFT code", "known_error": "In our tests on over 100 crystals, our DFT code's and VASP's mean charges of an element differed by 0.01 e in the median, and by about 0.3 e at most, in perchlorates, where our DFT code's match a calculation with all the electrons."}, "notes": ["A Bader charge is not an oxidation state: in a salt it's usually smaller, and in an alloy it also counts how the atoms share the space.", "Our own script averages the atoms' charges, and gives any maximum of the density on a bond between two like atoms of a non-metal or metalloid to those atoms.", "The values leave out spin–orbit coupling.", "The remaining notes are on the crystal's structure and ground state.", "Without a U, the gap in r²SCAN+rVV10 of a compound with moments on an open d shell can be several times too narrow.", "With spin–orbit coupling a gap in r²SCAN+rVV10 is usually too narrow, so it needn't be nearer the real one than the gap without.", "The magnetic orders were compared without spin–orbit coupling, which is strong on Os, and can change which is lowest.", "r²SCAN+rVV10 can choose the wrong magnetic order, or give one to a crystal that really has none."], "caution": "The crystal's structure or ground state is in some doubt; see the notes after the results.", "structure": {"cell": {"a": 6.994, "c": 10.011}, "sites": [["Cs", "4d", 0, 0.5, 0.25], ["Os", "2a", 0, 0, 0], ["Cl", "8h", 0.238, 0.238, 0], ["F", "4e", 0, 0, 0.1912]], "relaxed_in": "r²SCAN+rVV10", "starting_structure": "a calculated one, made by putting other elements into a structure from the Materials Project or the Crystallography Open Database and relaxing it with the learned potential PET-OMat"}, "values": {"mean_charges_e": {"Cs": 0.89, "Os": 1.82, "Cl": -0.57, "F": -0.66}, "mean_basin_volumes_Å3": {"Cs": 36.4, "Os": 13.0, "Cl": 29.8, "F": 17.5}}, "ground_state": {"method": "r²SCAN+rVV10", "program": "our DFT code", "energy_above_hull_meV_per_atom": 5, "magnetic_order": "antiferromagnetic"}, "notes_on_the_results": {"notes": ["The remaining notes are on the crystal's structure and ground state.", "By the formula's charges, its Os has four 5d electrons, and in an octahedron spin–orbit coupling usually leaves such an ion with no moment (J = 0). So the real crystal may well have no moments on Os, and no order of them. In our tests K₂OsBr₆ and Ba₂YIrO₆ kept their moments even with the coupling, though both are really non-magnetic (Warzanowski et al., doi:10.1103/PhysRevB.108.125120, 2023; and Hammerath et al., arXiv:1707.06027, 2017)."]}, "run_times": {"this_property": ["Our DFT code, r²SCAN+rVV10 single point with Bader charges (18 atoms, 100 k-points, spin-polarised): 65 s on 16 vCPUs (Intel Xeon)."]}}